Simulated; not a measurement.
{"formula": "MnGa4", "space_group": "Im-3m", "property": "the elastic constants, and the bulk, shear and Young's moduli, in a hybrid", "method": {"name": "small strains in a hybrid, starting from the crystal as relaxed in HSEsol", "program": "dft", "run_in": "HSEsol", "in_general": "The crystal is strained slightly along each independent direction, in the hybrid that relaxed it and its own magnetic order. Each cell's atoms are relaxed on a coarse k-mesh, and r²SCAN's change of stress on a fine one corrects for that, except in a magnetic or correlated insulator, or where a strain nearly closes r²SCAN's gap. The moduli are Hill's means at 0 K. The DFT code relaxes the crystal and each strained cell's atoms, and gives the stresses. Our own scripts combine them and fit the constants.", "caveats": ["Those differ slightly, which adds to the error of any difference between the runs, and can by itself fail a check."]}, "caution": "Some of these results are doubtful; see the notes after them.", "structure": {"cell": {"a": 5.576}, "sites": [["Mn", "2a", 0, 0, 0], ["Ga", "8c", 0.25, 0.25, 0.25]], "relaxed_in": "HSEsol", "starting_structure": "a calculated one from the Materials Project"}, "values": {"bulk_modulus_in_GPa": 78, "shear_modulus_in_GPa": 62, "Young's_modulus_in_GPa": 147}, "notes_on_the_results": {"notes": ["The DFT code strained the relaxed crystal in HSEsol. Its largest moment is 2.63 μB. Its stresses are corrected for a coarse k-mesh by runs of r²SCAN. r²SCAN has next to no gap there, so a second coarse mesh checks that correction. HSE06 is poor for d metals. In a magnetic alloy or element, HSEsol has several states of the d orbitals, and one of lower symmetry may lie below this one. In our tests in HSE06 one did in four of eight such metals, by 0.04 to 0.21 eV per atom.", "Elastic constants in GPa (atoms relaxed under strains of about 2%): C₁₁ = 147, C₁₂ = 42.9, C₄₄ = 69.2.", "A polycrystal, by Hill's mean: bulk modulus 77.7 GPa, shear modulus 61.8 GPa, Young's modulus 147 GPa, Poisson's ratio 0.19.", "With 54 k-points on the coarse mesh in place of 32, the bulk and shear moduli are 79.4 and 64.8 GPa, and single strains' stiffnesses move by up to 14%.", "Held at HSEsol's lattice and not its own, and with its atoms relaxed, r²SCAN gives a bulk modulus of 87.0 GPa and a shear modulus of 65.7 GPa."], "on_the_method": {"caveats": ["The DFT code strained the relaxed crystal in HSEsol. Its largest moment is 2.63 μB. Its stresses are corrected for a coarse k-mesh by runs of r²SCAN.", "With 54 k-points on the coarse mesh in place of 32, the bulk and shear moduli are 79.4 and 64.8 GPa, and single strains' stiffnesses move by up to 14%.", "r²SCAN has next to no gap there, so a second coarse mesh checks that correction. HSE06 is poor for d metals. In a magnetic alloy or element, HSEsol has several states of the d orbitals, and one of lower symmetry may lie below this one. In our tests in HSE06 one did in four of eight such metals, by 0.04 to 0.21 eV per atom."]}}, "run_times": {"this_calculation": ["r²SCAN relaxation in a fixed cell for the elastic constants, 3 runs (10 atoms, 11×11×11 k-mesh, spin-polarised, 1 step): 41 s to 2.1 min each on 16 vCPUs, summing to 3.7 min.", "HSEsol relaxation in a fixed cell for the elastic constants, 3 runs (10 atoms, 32 k-points, spin-polarised, 1 step): 44 to 84 s each on 16 vCPUs (Intel Xeon), summing to 3.3 min.", "r²SCAN single point for the elastic constants, 5 runs (10 atoms, spin-polarised): from 8 s (32 k-points) to 13 s (54 k-points) on 4 vCPUs (Intel Xeon), summing to 55 s.", "r²SCAN single point for the elastic constants, 3 runs (10 atoms, 11×11×11 k-mesh, spin-polarised): 29 to 63 s each on 16 vCPUs, summing to 2.5 min.", "HSEsol single point for the elastic constants, 2 runs (10 atoms, 54 k-points, spin-polarised): 91 s to 3.6 min each on 16 vCPUs (Intel Xeon).", "Together these used 4.0 vCPU-hours."]}}